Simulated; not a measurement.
{"formula": "BaMg2", "space_group": "P6_3/mmc", "property": "core-level shift in X-ray photoemission", "of": {"line": "Ba 3d", "reference": "barium, in space group 229"}, "method": {"name": "r²SCAN without spin–orbit coupling, with a core electron lifted to the Fermi level on one atom in a supercell of 36 atoms, and the valence electrons relaxed (ΔSCF). Our own script subtracts the reference crystal's result", "program": "VASP 6.6.1", "known_error": "In our tests on 43 lines of metals it missed the measured shifts by 0.3 eV on average, and Pd's and Pt's in intermetallics were about 0.6 too high."}, "notes": ["A positive shift is a higher binding energy than the reference's. The initial-state part is from the level's depth in the ground state, and the screening part is positive where the hole is screened less well than in the reference. Satellites, vibrations and surfaces are left out.", "The level's depth is from the crystal's own cell, and the screening part from two runs of the supercell with the same settings, with the hole and without. There the hole's atom is a species of its own, and the others may have softer PAW files.", "The reference was calculated at its measured structure."], "caution": "The crystal's structure or ground state is in some doubt; see the notes after the results.", "structure": {"cell": {"a": 6.677, "c": 10.549}, "sites": [["Ba", "4f", "1/3", "2/3", 0.0556], ["Mg", "2a", 0, 0, 0], ["Mg", "6h", 0.8403, 0.6806, 0.25]], "relaxed_in": "r²SCAN", "starting_structure": "a measured one from the Crystallography Open Database"}, "values": {"binding_energy_from_the_fermi_level_eV": 780.02, "binding_energy_shift_eV": -0.48, "initial_state_part_eV": -0.53, "screening_part_eV": 0.05, "counted_from": "the Fermi level", "reference_counted_from": "the Fermi level"}, "ground_state": {"method": "r²SCAN", "program": "our DFT code", "energy_above_hull_meV_per_atom": 0, "magnetic_order": "none"}, "notes_on_the_results": {"notes": ["The remaining notes are on the crystal's structure and ground state.", "Learned potentials relaxed some other structures of this formula and put them higher, and DFT didn't calculate them, so one may still be lower."]}, "run_times": {"this_property": ["VASP, r²SCAN ground state with its core levels, 2 runs: 29 s (1 atom, 15×15×15 k-mesh) and 81 s (12 atoms, 320 k-points) on 16 vCPUs (Intel Xeon).", "VASP, r²SCAN ΔSCF core-level binding energy from a ground state and a core-hole run, 2 runs (3×3×3 k-mesh): 5.3 min (36 atoms) and 5.8 min (27 atoms) on 16 vCPUs (AMD EPYC).", "Together these used 3.5 vCPU-hours.", "Its runs, timed or not, include those on its reference."]}}